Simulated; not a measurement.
{"formula": "CaInGaBi", "space_group": "Pmmm", "property": "relaxed structure and formation energy", "method": {"name": "r²SCAN+rVV10", "program": "dft"}, "notes": ["A learned potential took the relaxation's first steps, and DFT finished it. No distortion of lower symmetry was looked for, except any that an order of spins or orbitals brings, so the crystal may be unstable against one.", "The values with spin–orbit coupling rest on a further run, with no atom moved. All the others leave it out.", "The hull is built from a list of measured and predicted phases of these elements, in the same method. Most of those were relaxed by a learned potential and then loosely by DFT, which in a few left the potential's cell as it was.", "Without spin–orbit coupling, which lowers free atoms of Tl, Pb, Bi and Po, the cohesive energy is too high.", "The states at the Fermi level are averaged over about 0.1 eV.", "Our list of phases has no other structure of this formula, so none was compared."], "values": {"formation_energy_eV_per_atom": -0.394, "energy_above_hull_meV_per_atom": 123, "cohesive_energy_eV_per_atom": 3.0, "band_gap_eV": 0.0, "states_at_fermi_level_per_eV_per_atom": 0.39, "unenhanced_sommerfeld_coefficient_mJ_per_K2_per_mol_of_atoms": 0.91, "density_g_per_cm3": 7.02, "volume_Å3_per_atom": 25.64, "magnetic_order": "none", "formation_energy_with_spin_orbit_eV_per_atom": -0.388, "band_gap_with_spin_orbit_eV": 0.0, "states_at_fermi_level_with_spin_orbit_per_eV_per_atom": 0.41, "dimensions_of_bonding": 3, "is_polar": false, "nearest_neighbours_Å": {"Ca–Bi": 3.23, "In–Ga": 3.23}, "neighbours": {"Ca": "4 Bi at 3.23 Å, 4 Ga at 3.33 Å and 4 In at 3.38 Å [cuboctahedron]", "In": "4 Ga at 3.23 Å, 4 Bi at 3.33 Å and 4 Ca at 3.38 Å [cuboctahedron]", "Ga": "4 In at 3.23 Å, 4 Ca at 3.33 Å and 4 Bi at 3.38 Å [cuboctahedron]", "Bi": "4 Ca at 3.23 Å, 4 In at 3.33 Å and 4 Ga at 3.38 Å [cuboctahedron]"}, "lowest_mixture_of_other_formulas": [{"formula": "Ca5In2Bi6", "space_group": "Pbam", "share_of_atoms": 0.406, "formation_energy_eV_per_atom": -0.781, "structure_is_by_analogy": true}, {"formula": "CaGa4", "space_group": "I4/mmm", "share_of_atoms": 0.312, "formation_energy_eV_per_atom": -0.43, "structure_is_from": "the Materials Project"}, {"formula": "CaIn2Bi2", "space_group": "P6_3/mmc", "share_of_atoms": 0.156, "formation_energy_eV_per_atom": -0.416, "structure_is_by_analogy": true}, {"formula": "In", "share_of_atoms": 0.125}], "energy_above_that_mixture_meV_per_atom": 123}, "structure": {"cell": {"a": 4.503, "b": 4.639, "c": 4.91}, "sites": [["Ca", "1a", 0, 0, 0], ["In", "1g", 0, 0.5, 0.5], ["Ga", "1d", 0.5, 0, 0.5], ["Bi", "1f", 0.5, 0.5, 0]], "relaxed_in": "r²SCAN+rVV10", "before_relaxation": {"source": "a calculated one from the Alexandria database", "space_group": "Pmmm", "cell": {"a": 4.644, "b": 4.701, "c": 4.932}, "sites": [["Ca", "1a", 0, 0, 0], ["In", "1g", 0, 0.5, 0.5], ["Ga", "1d", 0.5, 0, 0.5], ["Bi", "1f", 0.5, 0.5, 0]]}}, "notes_on_the_results": {"notes": ["The formation energy is relative to fcc Ca, fcc In, α-Ga and rhombohedral Bi.", "No lower state came from starting with parallel or opposed spins."], "on_the_method": {"known_error": "On compounds with a large volume per atom in our tests, it missed measured formation enthalpies by 0.06 eV per atom and volumes by 1.7% on average. Its competing phases and elements may have used any of our builds. Put on one zero, their energies agreed within 0.13 meV per atom in nine of ten, but about one magnetic run in fifty ended in another state."}}, "run_times": {"relaxation_and_ground_state": ["The learned potential PET-MAD, first guess at the structure, which DFT may not use (4 atoms): 10 s on 4 vCPUs (Intel Xeon).", "r²SCAN+rVV10 single point, 10 runs: from 7 s (4 atoms, 96 k-points, spin-polarised) to 18 s (8 atoms, 168 k-points, spin-polarised, light settings) on 4 vCPUs (AMD EPYC), summing to 2.0 min.", "r²SCAN+rVV10 relaxation (4 atoms, 320 k-points, 5 steps): 13 s on 4 vCPUs (AMD EPYC).", "r²SCAN+rVV10 relaxation (4 atoms, 2,000 k-points, 5 steps): 18 s on 16 vCPUs (AMD EPYC).", "r²SCAN+rVV10 single point with band energies (4 atoms, 432 k-points, bands at 360 k-points): 9 s on 16 vCPUs (AMD EPYC).", "r²SCAN+rVV10 single point with density of states (4 atoms, 1,458 k-points): 14 s on 16 vCPUs (AMD EPYC).", "r²SCAN+rVV10+SOC single point with density of states (4 atoms, 1,458 k-points): 18 s on 16 vCPUs (AMD EPYC).", "Together these used 25 vCPU-minutes."]}}